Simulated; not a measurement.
{"formula": "MgIr3Al2", "space_group": "Cmmm", "property": "optical response and colour of a metal", "method": {"name": "r²SCAN", "program": "our DFT code", "known_error": "In our tests on 21 metals, its reflectance near 633 nm missed the measured one by 4 percentage points in the median, but by 19 to 28 in copper, TiN and AuAl₂, and in an earlier test by 38 in VN."}, "notes": ["The spectrum is that of independent particles, without local fields or spin–orbit coupling. The free electrons' damping isn't calculated, but taken as 0.1 eV. The transitions between bands are smeared by 0.1 eV, and their lifetimes, which would smooth peaks and dips, are left out.", "A reflectance is a flat surface's at normal incidence, and the colour is that of its mirror reflection in daylight. They and ε are means over polarisations. The film is free-standing and has that mean ε, and the sunlight is AM1.5G. The sphere is far smaller than the wavelength, and a value for a range is a mean over photon energy.", "The lowest plasmon is taken as the first energy at which ε₁ rises through zero with an ε₂ under 2, or under 5 if that zero is sharp. The strongest peak of energy loss can lie far higher. Over 8 eV ε₁ often grazes zero, so the plasmon can be many eV wide, and another zero could have counted. Its energy hasn't been tested against measurement."], "structure": {"cell": {"a": 4.278, "b": 12.787, "c": 3.01}, "sites": [["Mg", "2a", 0, 0, 0], ["Ir", "2c", 0.5, 0, 0.5], ["Ir", "4j", 0, 0.1719, 0.5], ["Al", "4i", 0, 0.3357, 0]], "relaxed_in": "r²SCAN", "starting_structure": "a guess, made by putting other elements into another crystal's structure, and relaxing or resizing it with learned potentials"}, "values": {"unscreened_plasma_energy_of_free_electrons_eV": 6.32, "least_unscreened_plasma_energy_over_polarisations_eV": 6.1, "polarisation_of_plasmon_and_onset": "none, as they are those of the mean ε", "lowest_plasmon_eV": 20.03, "interband_onset_eV": null, "reflectance_percent": {"450 nm": 44, "550 nm": 45, "633 nm": 45, "650 nm": 45}, "permittivity_at_633_nm": {"ε1": 2.2, "ε2": 14}, "interband_ε2": {"0.5 eV": 33, "0.75 eV": 17, "1 eV": 8.6, "1.25 eV": 6.2, "1.5 eV": 7.9, "2 eV": 13, "3 eV": 12, "5 eV": 7.1}, "colour_CIELAB": {"L*": 73, "a*": 0, "b*": 1, "C*": 1}, "sunlight_absorbed_by_an_opaque_piece_percent": 42, "daylight_through_a_10_nm_film_percent": 32, "width_of_hyperbolic_range_eV": 0.0, "absorption_of_a_small_sphere_in_water_um2_per_um3": {"400 to 700 nm": 17, "700 to 1350 nm": 9.6}, "mean_interband_ε2_from_800_to_2500_nm": 13}, "ground_state": {"method": "r²SCAN", "program": "our DFT code", "energy_above_hull_meV_per_atom": 0, "magnetic_order": "none"}, "notes_on_the_results": {"notes": ["The free electrons' plasma energy is 6.32 eV (6.3 along a, 6.1 along b and 6.5 along c). The mean ε₁ first rises through zero at 1.59 eV, but with an ε₂ of 10 that is too damped to count as a plasmon. The lowest zero that is sharp, or has little loss, is the plasmon at 20.03 eV.", "Up to 8 eV, the mean ε₂ of the transitions between bands has local peaks of 13 at 2.1 eV and 8.3 at 7.1 eV. It is already over 1 at 0.3 eV, the lowest energy that is looked at, so no onset is given. A clear window, in which it stays under 1 just above the plasmon, is looked for only where the plasmon lies under 5 eV.", "At 633 nm, depending on the polarisation, it reflects 47% along a, 46% along b and 42% along c, a contrast of 5 points.", "Between 0.5 and 5 eV, a small sphere of it in water absorbs with its most prominent peak at 1.46 eV, where its cross-section for each volume is 18 μm² per μm³ and ε is −4.2 + 7.8i for the polarisation that absorbs most. By 5 eV that cross-section has risen further, to 56. The sphere's plasmon needs ε₁ near −3.5 and a small ε₂.", "From 7.91 eV to 8 eV, the highest that is looked at, ε₁ is negative for one polarisation and positive for another, and that is the widest of several such stretches. But to count as hyperbolic it has to be larger in size than ε₂ in both, and no such range is 0.05 eV wide. Within that stretch it comes nearest at 7.99 eV, where ε is 0.47 + 6.1i along a, 0.54 + 5.6i along b and −0.36 + 6.8i along c.", "The remaining notes are on the crystal's structure and ground state.", "An estimate puts this formula's other structure higher. It rests on a stored DFT result in ABINIT's r²SCAN, shifted by a fit to the scale of our DFT code's r²SCAN. Only the shift depends on a structure that a learned potential relaxed."]}, "run_times": {"this_property": ["Our DFT code, r²SCAN single point with independent-particle optics (6 atoms, 756 k-points, 378-point k-mesh for the optics, 76 bands, k·p interpolation between the k-points): 62 s on 4 vCPUs (AMD EPYC)."]}}